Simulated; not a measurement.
{"formula": "AlN", "space_group": "P6_3mc", "property": "the gap and the moments in a hybrid functional", "method": {"name": "a hybrid functional, starting from the crystal as relaxed in r²SCAN", "program": "dft", "settings": {"hybrid": "B3LYP"}, "run_in": "B3LYP", "as_run": ["The DFT code calculated the crystal as relaxed in r²SCAN, with no atom moved, in B3LYP, which has 20% exact exchange at every range, with parameters fitted to molecules."], "in_general": "Bands and any moments are made self-consistent in the hybrid from the ground state's magnetic order, with atoms held and without spin–orbit coupling. The less a crystal screens, the more exact exchange it needs. In our tests against 125 nonmagnetic solids' measured gaps, HSE06 was mostly nearer where PBE0 gave under 5 eV, which averaged 0.5 too wide. PBE0 was nearer above. Beyond 6.5 eV both fell short. The DFT code gives the levels and the moments, and our own scripts find the band edges among them."}, "notes": ["The DFT code calculated the crystal as relaxed in r²SCAN, with no atom moved, in B3LYP, which has 20% exact exchange at every range, with parameters fitted to molecules."], "structure": {"cell": {"a": 3.107, "c": 4.978}, "sites": [["Al", "2b", "1/3", "2/3", 0], ["N", "2b", "1/3", "2/3", 0.3816]], "relaxed_in": "r²SCAN", "starting_structure": "a measured one from the Crystallography Open Database"}, "values": {"band_gap_by_B3LYP_in_eV": 6.22}, "notes_on_the_results": {"notes": ["Band gap (B3LYP): 6.22 eV, direct, at Γ. r²SCAN's own gap is 4.88 eV, and direct."]}, "run_times": {"this_calculation": ["B3LYP single point (4 atoms, 144 k-points): 5 s on 16 vCPUs (Intel Xeon)."]}}